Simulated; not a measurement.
{"formula": "Zr2TiNi3PdAs4", "space_group": "Pm", "property": "band gap", "method": {"name": "HSE06, without phonons or spin–orbit coupling", "program": "dft", "known_error": "In our tests HSE06 closed several narrow gaps, of up to 0.3 eV, and an optical one of 0.75 eV. A zero can also be false where the real crystal has a lower symmetry."}, "structure": {"cell": {"a": 6.365, "b": 3.805, "c": 7.352, "beta": 90.44}, "sites": [["Zr", "1a", 0, 0, 0], ["Zr", "1b", 0.4482, 0.5, 0.4981], ["Ti", "1a", 0.5043, 0, 0.8639], ["Ni", "1a", 0.1251, 0, 0.6278], ["Ni", "1b", 0.3265, 0.5, 0.1225], ["Ni", "1b", 0.8378, 0.5, 0.7356], ["Pd", "1a", 0.6024, 0, 0.2439], ["As", "1a", 0.1995, 0, 0.3121], ["As", "1a", 0.7503, 0, 0.5698], ["As", "1b", 0.2185, 0.5, 0.808], ["As", "1b", 0.7064, 0.5, 0.0411]], "relaxed_in": "r²SCAN", "starting_structure": "a calculated one from the Open Quantum Materials Database"}, "values": {"band_gap_eV": 0.0}, "ground_state": {"method": "r²SCAN", "program": "dft", "energy_above_hull_meV_per_atom": 43, "band_gap_eV": 0.0, "magnetic_order": "none"}, "notes_on_the_results": {"notes": ["The valence and conduction bands overlap, by at least 0.63 eV."]}, "run_times": {"this_property": ["HSE06 single point with band energies (11 atoms, 105 k-points, bands at 16 k-points): 75 s on 16 vCPUs (Intel Xeon)."]}}